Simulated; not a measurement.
{"formula": "Ca6CeTe8", "space_group": "Fm-3m", "property": "electric field gradients and quadrupole couplings", "method": {"name": "r²SCAN+rVV10", "program": "dft", "known_error": "In our tests on 74 crystals, 83 quadrupole couplings of various elements lay typically 10% from the measured ones, and within 25% four times in five, though small ones can be far off."}, "notes": ["The gradients are for atoms at rest. Vzz is the tensor's principal value of largest size. A coupling is the size of eQVzz/h, for the isotope's tabulated quadrupole moment Q (Stone, IAEA, INDC(NDS)-0833, 2021). A site's number counts its element's sites in the structure's order.", "Spin–orbit coupling is left out, which can move the gradients at and beside Ce and Te. In our tests it moved some heavy elements' by next to nothing, and Bi's in Bi₂Se₃ by over half.", "The remaining notes are on the crystal's structure and ground state.", "r²SCAN leaves the 4f electron of trivalent Ce at the Fermi level, which can make an insulator a metal. A partly filled 4f shell has several states in r²SCAN, and a calculation can end in one that is up to 0.1 eV per atom above the lowest.", "Without spin–orbit coupling, a narrow gap in r²SCAN+rVV10 of a compound of Sb, Te, Hg or Tl can be too wide as well as too narrow.", "With spin–orbit coupling a gap in r²SCAN+rVV10 is usually too narrow, so it needn't be nearer the real one than the gap without."], "caution": "The crystal's structure or ground state is in some doubt; see the notes after the results.", "structure": {"cell": {"a": 12.66}, "sites": [["Ca", "24d", 0, 0.25, 0.25], ["Ce", "4a", 0, 0, 0], ["Te", "8c", 0.25, 0.25, 0.25], ["Te", "24e", 0.2451, 0, 0]], "relaxed_in": "r²SCAN+rVV10", "starting_structure": "a calculated one from the Alexandria database"}, "values": {"sites": {"Ca": {"Vzz_1e21_V_per_m2": 0.11, "asymmetry": 0.64, "Vzz_axis": "along ⟨110⟩", "isotope": "43Ca", "quadrupole_coupling_size_MHz": 0.109, "highest_NQR_line_MHz": 0.022}, "Ce": {"Vzz_1e21_V_per_m2": 0.0}, "Te1": {"Vzz_1e21_V_per_m2": 0.0}, "Te2": {"Vzz_1e21_V_per_m2": -0.92, "asymmetry": 0.0}}}, "ground_state": {"method": "r²SCAN+rVV10", "program": "dft", "energy_above_hull_meV_per_atom": 59, "magnetic_order": "none"}, "notes_on_the_results": {"notes": ["The remaining notes are on the crystal's structure and ground state.", "Its Ce comes out tetravalent, with no moment, which is doubtful in a compound without N, O, F or Cl: in our tests Ce was trivalent in all 30 such compounds that had a gap and a measured structure, though most of their formulas ask for that. So the real crystal, if it exists, may have moments on Ce, and then a narrower gap or none, whatever the method's usual error."]}, "run_times": {"this_property": ["r²SCAN+rVV10 single point with electric field gradients (15 atoms, 5×5×5 k-mesh): 90 s on 4 vCPUs (Intel Xeon)."]}}